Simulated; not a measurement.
{"formula": "TlHgI", "space_group": "P4/nmm", "property": "refractive index and optical absorption", "method": {"name": "r²SCAN+rVV10 by independent particles, moved to HSE06's gap, without excitons, local fields, phonons or spin–orbit coupling", "program": "dft", "known_error": "In our tests on 54 crystals with direct gaps over 1.2 eV, it missed the refractive index measured below the gap by 3% on average, while Abbe numbers were about a quarter too high, and absorption near the edge was often only half the measured."}, "notes": ["If p, d or f levels of Tl, Hg and I form a band edge, spin–orbit coupling mixes them, which can brighten a weak or forbidden transition, though not one that parity forbids, and can shrink the spread between polarisations.", "In our tests on five halides of Tl or Pb, HSE06's gap with the coupling was 0.4 to 1.0 eV narrower than the measured one.", "The remaining notes are on the crystal's structure and ground state.", "Without spin–orbit coupling, the gap in r²SCAN+rVV10 of a halide of Tl or Pb is typically about 10% too narrow.", "With spin–orbit coupling a gap in r²SCAN+rVV10 is usually too narrow, so it needn't be nearer the real one than the gap without."], "caution": "Some of these results are doubtful; see the notes after them.", "values": {"refractive_index_at_long_wavelengths": 3.01, "electronic_permittivity": 9.07, "refractive_index_at_589_nm": 3.88, "refractive_index_at_589_nm_by_polarisation": {"across c": 4.01, "along c": 3.6}, "birefringence_at_long_wavelengths": 0.071, "birefringence_at_589_nm": 0.402, "abbe_number": null, "onset_of_direct_absorption_at_1_per_μm_eV": 2.02, "onset_above_band_gap_eV": 1.55, "onset_of_direct_absorption_at_10_per_μm_eV": 2.31, "direct_absorption_at_589_nm_per_μm": 3.3, "efficiency_of_an_ideal_solar_cell_0.5_μm_thick_by_direct_absorption_percent": 2.5}, "structure": {"origin_choice": 2, "cell": {"a": 4.813, "c": 8.974}, "sites": [["Tl", "2c", 0.25, 0.25, 0.2836], ["Hg", "2a", 0.75, 0.25, 0], ["I", "2c", 0.25, 0.25, 0.6543]], "relaxed_in": "r²SCAN+rVV10", "starting_structure": "a calculated one from the Alexandria database"}, "ground_state": {"method": "r²SCAN+rVV10", "program": "dft", "energy_above_hull_meV_per_atom": 37, "magnetic_order": "none"}, "notes_on_the_results": {"notes": ["Every transition is moved down by 0.01 eV, which makes the least direct gap 1.56 eV, as in HSE06. The band gap in HSE06 is 0.46 eV, and without phonons nothing is absorbed between the two.", "The transition across r²SCAN+rVV10's least direct gap, at Γ, is forbidden or nearly so: its Kane energy 2|p|²/m is under 0.01 eV. The first transition at that point whose mean Kane energy is 1 eV or more lies 1.04 eV higher.", "Direct absorption that is under 1 per μm, but can still matter in a thick piece, begins at the least direct gap of 1.56 eV.", "Some polarisation reaches 1 per μm at 2.00 eV, and at 2.34 eV all of them do, a spread of 0.34 eV. By axis, it is first reached at 2.00 eV across c and 2.34 eV along c.", "Up to 9 eV, the mean ε₂, smoothed by 0.1 eV, has a peak of 17 at 3.2 eV.", "Light of 589 nm lies above the direct gap, so the index there is the real part of a complex one, which we haven't tested and which can change fast with the wavelength. The mean index rises by 0.5793 from 656 to 486 nm, for an Abbe number of 5.0, which doesn't count, since the crystal absorbs at or near those wavelengths.", "Sunlight (AM1.5G) offers 66.8 mA/cm² above the band gap of 0.46 eV, of which a film 500 nm thick on a mirror, with no reflection at its front, absorbs 15.4 by direct transitions. With only the radiative loss of a perfect absorber with that gap, a film's efficiency would be 2.5%. With so indirect a gap a real film also absorbs with a phonon's help, as silicon does, and could be far more efficient.", "Spin–orbit coupling, which is left out, narrows the least direct gap by 0.21 eV, and may move the onsets by as much. The absorption at 589 nm could then be much stronger. A solar cell's efficiency could be far from this one.", "The onsets share the error of HSE06's gap. In our tests on 27 semiconductors to which it gave under 1 eV, HSE06 missed the measured gap by 0.2 eV on average.", "The remaining notes are on the crystal's structure and ground state.", "The crystal's strongest bonds, judged by their lengths, formed layers before its relaxation, and now form a three-dimensional network."]}, "run_times": {"this_property": ["HSE06 single point (6 atoms, 64 k-points): 54 s on 16 vCPUs (Intel Xeon).", "r²SCAN+rVV10 single point with independent-particle optics (6 atoms, 150 k-points, 75-point k-mesh for the optics, 87 bands, k·p interpolation between the k-points): 68 s on 4 vCPUs (Intel Xeon).", "r²SCAN+rVV10 single point with independent-particle optics (6 atoms, 150 k-points, 1 k-point for the optics, 13 empty bands): 16 s on 4 vCPUs (Intel Xeon).", "Together these used 20 vCPU-minutes."]}}